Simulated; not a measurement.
{"formula": "FeNi3", "space_group": "C2/m", "property": "surface energy and work function", "of": {"face": "(1 0 0)", "terminations": ["FeNi, with 2 Ni at 2.03 Å beneath it as cut", "2 Ni, with FeNi at 2.03 Å beneath it as cut"]}, "method": {"name": "r²SCAN on a slab", "program": "dft", "known_error": "In our r²SCAN tests on four faces of Fe and Ni, work functions were 0.25 to 1.0 eV too low, and Fe's mean surface energy matched measurement; other magnets' are untested."}, "notes": ["The slab was started in the crystal's magnetic order, and no other was tried at the face.", "The surface stress is rough: in our test on one face of a metal, it went from 0.8 to 1.9 N/m with the mesh and the thickness.", "The moments are sizes, for each element's outermost atoms, however deep those lie. Each is within a sphere whose radius is about 0.4 of its atom's shortest bond, so a change in that bond at the face changes the value by that alone.", "The cut breaks 28.0 Fe–Ni (2.49 to 2.50 Å) and 28.0 Ni–Ni (2.47 to 2.48 Å) bonds per nm², for the two new faces together.", "The slab's two sides differ, so its energy and stress are their means, and any pair of numbers is in the order of the terminations.", "The slab is bare and stoichiometric. A learned potential (PET-OMat) chose its cut and starting positions, from which r²SCAN relaxed it, with its middle held. A reconstruction may have been missed, and no other thickness was tried.", "The remaining notes are on the crystal's structure and ground state.", "r²SCAN puts the magnetic metals Cr, Fe and Co too low in energy beside many of their compounds, so one that has been made can seem unstable, most of all where that element is among its competing phases.", "r²SCAN can give a metal moments that are too large, or that the real one lacks, and can choose the wrong order."], "values": {"mean_surface_energy_J_per_m2": 2.14, "work_function_eV": [5.03, 4.79], "mean_tensile_surface_stress_averaged_over_directions_N_per_m": 2.3, "outer_atoms_move_out_from_slab_middle_A": [{"Ni": -0.04, "Fe": 0.0}, {"Ni": -0.04}], "moment_within_spheres_of_topmost_atoms_μB": [{"Ni": 0.82, "Fe": 3.16}, {"Ni": 0.86, "Fe": 3.05}], "their_moment_within_spheres_in_the_crystal_μB": [{"Ni": 0.75, "Fe": 3.04}, {"Ni": 0.79, "Fe": 3.04}]}, "structure": {"cell": {"a": 8.225, "b": 2.484, "c": 4.32, "beta": 99.79}, "sites": [["Fe", "2a", 0, 0, 0], ["Ni", "2d", 0, 0.5, 0.5], ["Ni", "4i", 0.2495, 0, 0.7445]], "relaxed_in": "r²SCAN", "starting_structure": "a calculated one from the Alexandria database", "slab": {"atoms": 12, "thickness_A": 12.2, "surface_cell": {"a": 2.48, "b": 4.32, "gamma": 90.0}}}, "ground_state": {"method": "r²SCAN", "program": "dft", "energy_above_hull_meV_per_atom": 83, "magnetic_order": "ferromagnetic"}, "notes_on_the_results": {"notes": ["The remaining notes are on the crystal's structure and ground state.", "The crystal lies 83 meV per atom above another structure of this formula, a measured one (COD 9013941) in space group Pm-3m."]}, "run_times": {"this_property": ["The learned potential PET-OMat, first guess at the structure, which DFT may not use (4 atoms): 7 s on 4 vCPUs (AMD EPYC).", "The learned potential PET-OMat, screening and relaxations of candidate slabs, 4 runs (at most 96 atoms): from 15 s (1 face) to 1.7 min (13 faces) on 16 vCPUs, summing to 2.8 min.", "r²SCAN relaxation in a fixed cell, 5 runs (spin-polarised, cell with vacuum, 4 steps): from 42 s (12 atoms, 135 k-points) to 2.4 min (32 atoms, 60 k-points) on 16 vCPUs (Intel Xeon), summing to 9.1 min.", "r²SCAN single point, 10 runs (spin-polarised): from 50 s (4 atoms, 4,576 k-points) to 2.6 min (16 atoms, 220 k-points, cell with vacuum) on 16 vCPUs (Intel Xeon), summing to 16 min.", "Together these used 7.3 vCPU-hours.", "These runs were for 5 cuts of its faces together."]}}